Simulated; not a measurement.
{"formula": "YFeBN", "space_group": "P4/nmm", "property": "optical response and colour of a metal", "method": {"name": "r²SCAN", "program": "dft", "known_error": "In our tests on 21 metals, its reflectance near 633 nm missed the measured one by 4 percentage points in the median, but by 19 to 28 in copper, TiN and AuAl₂, and in an earlier test by 38 in VN."}, "notes": ["The spectrum is that of independent particles, without local fields or spin–orbit coupling. The free electrons' damping isn't calculated, but taken as 0.1 eV. The transitions between bands are smeared by 0.1 eV, and their lifetimes, which would smooth peaks and dips, are left out.", "A reflectance is a flat surface's at normal incidence, and the colour is that of its mirror reflection in daylight. They and ε are means over polarisations. The film is free-standing and has that mean ε, and the sunlight is AM1.5G. The sphere is far smaller than the wavelength, and a value for a range is a mean over photon energy. The dip is the lowest clear local minimum from 390 to 750 nm, and its place is only rough.", "These are the figures of the magnetic order that is given, and can change much with that order. The plasma energy and colour can be far off if the moments are false.", "The lowest plasmon is taken as the first energy at which ε₁ rises through zero with an ε₂ under 2, or under 5 if that zero is sharp. The strongest peak of energy loss can lie far higher. Over 8 eV ε₁ often grazes zero, so the plasmon can be many eV wide, and another zero could have counted. Its energy hasn't been tested against measurement.", "The remaining notes are on the crystal's structure and ground state.", "r²SCAN can give a metal moments that are too large, or that the real one lacks, and can choose the wrong order."], "values": {"unscreened_plasma_energy_of_free_electrons_eV": 3.24, "least_unscreened_plasma_energy_over_polarisations_eV": 1.93, "polarisation_of_plasmon_and_onset": "across c", "lowest_plasmon_eV": 15.38, "interband_onset_eV": null, "reflectance_percent": {"450 nm": 41, "550 nm": 38, "633 nm": 39, "650 nm": 40}, "permittivity_at_633_nm": {"ε1": 3.9, "ε2": 11}, "dip_in_reflectance": {"wavelength_nm": 560, "reflectance_percent": 37}, "interband_ε2": {"0.5 eV": 25, "0.75 eV": 11, "1 eV": 11, "1.25 eV": 19, "1.5 eV": 15, "2 eV": 11, "3 eV": 10, "5 eV": 5.1}, "colour_CIELAB": {"L*": 68, "a*": 0, "b*": -3, "C*": 3}, "sunlight_absorbed_by_an_opaque_piece_percent": 54, "daylight_through_a_10_nm_film_percent": 38, "width_of_hyperbolic_range_eV": 0.16, "absorption_of_a_small_sphere_in_water_um2_per_um3": {"400 to 700 nm": 17, "700 to 1350 nm": 8.8}, "mean_interband_ε2_from_800_to_2500_nm": 15}, "structure": {"origin_choice": 2, "cell": {"a": 3.445, "c": 7.796}, "sites": [["Y", "2c", 0.25, 0.25, 0.334], ["Fe", "2a", 0.75, 0.25, 0], ["B", "2c", 0.25, 0.25, 0.8277], ["N", "2c", 0.25, 0.25, 0.6396]], "relaxed_in": "r²SCAN", "starting_structure": "a calculated one from the Alexandria database"}, "ground_state": {"method": "r²SCAN", "program": "dft", "energy_above_hull_meV_per_atom": 41, "magnetic_order": "antiferromagnetic"}, "notes_on_the_results": {"notes": ["The free electrons' plasma energy is 3.24 eV (3.7 across c and 1.9 along c). The plasmon is given for light polarised across c, where the crystal conducts best. That polarisation's ε₁ first rises through zero at 1.18 eV, but with an ε₂ of 11 that is too damped to count as a plasmon. The lowest zero that is sharp, or has little loss, is the plasmon at 15.38 eV.", "Up to 8 eV, the mean ε₂ of the transitions between bands has local peaks of 19 at 1.2 eV, 13 at 2.6 eV and 6.2 at 7.0 eV. For light polarised across c, the ε₂ of the transitions between bands is already over 1 at 0.3 eV, the lowest energy that is looked at, so no onset is given. A clear window, in which it stays under 1 just above the plasmon, is looked for only where the plasmon lies under 5 eV.", "Between 0.5 and 5 eV, a small sphere of it in water absorbs with its most prominent peak at 4.28 eV, where its cross-section for each volume is 53 μm² per μm³ and ε is −1.7 + 5.5i for the polarisation that absorbs most. The sphere's plasmon needs ε₁ near −3.5 and a small ε₂.", "From 0.66 eV to 0.82 eV the crystal is hyperbolic: ε₁ is negative for one polarisation and positive for another, and in both larger in size than ε₂. The loss matters least at 0.72 eV, where ε is −23 + 16i across c and 15 + 10i along c. Its lower end is set by the positive ε₁, and just beyond it ε is 11 + 12i along c. Its upper end is set by the negative ε₁, and just beyond it ε is −14 + 14i across c."]}, "run_times": {"this_property": ["r²SCAN single point with independent-particle optics (16 atoms, 484 k-points, 242-point k-mesh for the optics, 173 bands, k·p interpolation between the k-points, spin-polarised): 78 s on 16 vCPUs (AMD EPYC)."]}}